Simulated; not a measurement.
{"formula": "CsPb2TiCl8", "space_group": "P-1", "property": "effective masses", "method": {"name": "r²SCAN+U+rVV10 without spin–orbit coupling or phonons, as the bare bands' conductivity masses, averaged over each edge's carriers at 300 K", "program": "The DFT code and BoltzTraP2 26.3.1"}, "notes": ["A carrier's mass is the harmonic mean over directions.", "The distance to the next band is the least at one k-point, among the states within 0.1 eV of the edge.", "A density-of-states mass is that of one band with both spins which would hold as many carriers.", "Spin–orbit coupling on its heavy atoms can change the masses markedly.", "The moments are held in their order, which a real crystal may have lost at 300 K. Another order, even of nearly the same energy, can halve or double a heavy mass.", "These masses can depend strongly on the U, and with the same U two codes differed by a quarter in one of our tests. Real carriers in such a crystal may hop as small polarons, which are left out.", "Coordinates of k are in the reciprocal axes of the conventional cell.", "The remaining notes are on the crystal's structure and ground state.", "In our tests on five chlorides and bromides, the gap in r²SCAN with a U was up to 1.5 eV too narrow.", "r²SCAN+U+rVV10 can choose the wrong magnetic order, or give one to a crystal that really has none.", "A U can give moments to a compound with one d electron that really has none, as it does the metal SrVO₃, and VO₂, whose ions really pair."], "caution": "Some of these results are doubtful; see the notes after them.", "structure": {"cell": {"a": 6.734, "b": 6.578, "c": 8.247, "alpha": 72.29, "beta": 90.92, "gamma": 91.74}, "sites": [["Cs", "1a", 0, 0, 0], ["Pb", "2i", 0.4622, 0.4586, 0.2658], ["Ti", "1g", 0, 0.5, 0.5], ["Cl", "2i", 0.0389, 0.421, 0.2274], ["Cl", "2i", 0.2532, 0.7786, 0.4071], ["Cl", "2i", 0.2499, 0.2417, 0.6261], ["Cl", "2i", 0.4743, 0.7734, 0.9604]], "relaxed_in": "r²SCAN+U+rVV10 (U = 1.4 eV on Ti)", "starting_structure": "a calculated one from the Alexandria database"}, "values": {"electron_mass_mₑ": 4.0, "electron_masses_by_direction_mₑ": {"along a": 1.5, "at 12° from b": 24, "at 12° from the normal to the ab plane": 44}, "electron_density_of_states_mass_mₑ": 4.3, "effective_density_of_conduction_states_at_300_K_per_cm3": 2.2e+20, "conduction_bottom_at": "zone-boundary point k = (0, 0, 0.5)", "distance_to_the_next_conduction_band_of_its_spin_eV": 0.03, "distance_to_the_conduction_bottom_of_the_other_spin_eV": 0.54, "hole_mass_mₑ": 7.5, "hole_masses_by_direction_mₑ": {"at 8° from the normal to the bc plane": 4.1, "at 9° from b": 8.9, "at 5° from the normal to the ab plane": 23}, "hole_density_of_states_mass_mₑ": 3.8, "effective_density_of_valence_states_at_300_K_per_cm3": 1.9e+20, "valence_top_at": "zone-boundary point k = (0.5, 0, −0.5)", "distance_to_the_next_valence_band_of_its_spin_eV": 1.21, "distance_to_the_valence_top_of_the_other_spin_eV": 1.25}, "ground_state": {"method": "r²SCAN+U+rVV10", "program": "dft", "energy_above_hull_meV_per_atom": 40, "magnetic_order": "ferromagnetic", "kind_of_order_is_decided_in_this_method": false}, "notes_on_the_results": {"notes": ["The remaining notes are on the crystal's structure and ground state.", "The magnetic order is undecided, since the lowest states are too close to rank with confidence.", "The gap depends on the order: in r²SCAN+U+rVV10 and on the same k-points, another state, with opposed spins and no net moment, has a gap that is 0.06 eV wider."], "on_the_method": {"known_error": "We have no test on magnets or on bands as narrow as its electrons' and holes', whose masses depend strongly on the functional and the U, and whose real carriers often hop as small polarons."}}, "run_times": {"this_property": ["r²SCAN+U+rVV10 single point with band energies, 5 runs (12 atoms, 144 k-points, spin-polarised): from 19 s (bands at 268 k-points) to 72 s (bands at 320 k-points) on 16 vCPUs, summing to 3.5 min.", "BoltzTraP2, band interpolation and Boltzmann transport (12 atoms, 3 bands, 608 irreducible k-points): 6 s on 4 vCPUs (AMD EPYC).", "Together these used 57 vCPU-minutes."]}}